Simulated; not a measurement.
{"series": "Guests making the same hops into vacancies of amorphous TiN, in which only the guest changes", "guest": "La", "host": "amorphous TiN", "what": "One La atom on a site of Ti, hopping into a vacancy of that site's element beside it. A real glass needn't diffuse by vacancies, which can close up, above all when it's warm.", "method": "Plane-wave PAW DFT in our DFT code, in neutral cells at the host's own lattice, with a Gaussian smearing of 0.1 eV and no vibrational terms. r²SCAN relaxed the atoms to about 0.025 eV/Å, and ran climbing-image elastic bands to 0.06, at the one k-point (¼, ¼, ¼) and without the program's default test that a top has only one unstable direction. Its energies are single points with a search for lower electronic states, on a shifted 2×2×2 mesh, with a smooth cutoff centred on 510 eV, and are extrapolated to no smearing. PBEsol and RPBE have the same structures, scaled to the host's volume in that functional, with no relaxation or search of their own, so a very low barrier can come out negative. They start from r²SCAN's state, or for a foreign guest from V to Ni afresh, with a moment on it.", "search": "The learned potential PET-MAD-S 1.6 tried 16 random vacancies, each with up to three of its nearest like atoms. 15 stayed open at both ends of a hop with a barrier, and each took its easiest such hop. r²SCAN ran 8 of them for the host's own atom, and these are among those that it confirmed. So they aren't a fair sample of all its sites, and probably favour that atom over a guest. A guest starts from that atom's band. The potential also relaxed three bowed paths for it, and r²SCAN ran the lowest that went another way, if that was about as low. Other neighbours' hops, and the vacancy's way back round the guest, weren't tried.", "definitions": "The substitution energy is that of exchanging a host atom for the guest, with both elements as reservoirs. It and the binding count from any lower state to which the host relaxed once its atom was put back (host_settled_by_eV). A vacancy's formation energy is against its own element too. The binding is positive where the guest makes the vacancy cheaper to form. The barrier is the path's top over its start. The activation over the host's own atom is the guest's barrier, less that atom's on the same hop and less the binding. An element's reference is its crystal, relaxed in each functional: double hexagonal close-packed La; hexagonal close-packed Ti. A rate is (kT/h) exp(−barrier/kT), with that prefactor assumed, for a guest that is already at the start. It ignores the hop back, and so is no rate of diffusion. Neighbours lie within 0.45 Å of the sum of the two covalent radii. Charges and volumes are Bader's, and are null where the program warned of unstable basins at or beside the guest, and for Be, whose charges proved erratic. Moments are Hirshfeld's, and in a host that is otherwise no magnet a small one on the cell alone may be an artefact. atoms_near lists those within 3.6 Å of the guest, by their x, y and z from it in Å. band is at the one k-point, and gives each image's distance of the guest from its start in Å, and its energy in eV. Of the other bands, an unfinished one was usually stopped as too high, so its top is no saddle, and one to no well ends under 0.05 eV below its top. band's_warnings are the program's own codes. estimated_change_at_a_relaxed_volume_eV comes from the pressures and the bulk modulus, and isn't included in any value.", "lab_check": "This sort of host hasn't been checked. In metallic glasses, changes between guests in the main method's mean activation over the host's own atom missed those in measured activation energies of diffusion by 105% of their size.", "known_errors": "Sites differ, and one guest's barriers in one host scatter by a median 60% of their mean. A missed path leaves a barrier too high. Twice as many bowed paths from another seed moved 48 barriers by a mean of 0.000 eV (0.0% of their mean size). Going from the one k-point to the mesh moved 1309 barriers of voids and vacancies by a mean of 0.05 eV (5% of their mean size), and a 3×3×3 mesh then moved 16 voids' barriers by a mean of 0.02 eV (1% of their mean size). VASP's r²SCAN, on the same structures, differed from 23 barriers by a mean of 0.005 eV (0.5% of their mean size). The test of a top's order left 13 voids' barriers unchanged, 12 of them in metallic glasses. Three more, in trial cells of nitrides, gave no comparison, as the repeat found a lower start. No larger cell was tried.", "the_host": {"cells": "2 periodic cells with no surface, chosen from four or five for a low energy and no strong Bragg peak, though so small a cell can be partly ordered or demixed. Learned potentials quenched them from the melt (PET-MAD-S 1.6 at about 700 and 2000 K/ps), with springs to keep hot anions from pairing. The learned PET-MAD-S 1.6 annealed each briefly and kept whichever of 340 or more local disturbances, swaps of unlike atoms among them, lowered it, and r²SCAN relaxed it to about zero stress. Such a glass can still settle further, and a deposited film can be more porous, less pure or crystalline.", "atoms_in_a_cell": {"N": 60, "Ti": 60}, "in_r²SCAN_without_spin": {"density_g_cm3": 4.77, "one_cell's_rough_bulk_modulus_GPa": 200, "states_at_the_Fermi_level_per_eV_and_atom": 0.4, "mean_Bader_charges_e": {"N": -1.73, "Ti": 1.73}}}, "over_the_hops": {"on_Ti_sites": {"substitution_energy_eV": {"count": 3, "mean": {"r²SCAN": 2.15, "PBEsol": 2.17, "RPBE": 1.91}, "r²SCAN's_range": [1.89, 2.57], "r²SCAN's_standard_error": 0.21, "methods'_agreement_beyond_0.05_eV": {"on_each_member's_sign": {"agree": 3, "disagree": 0}, "on_each_pair's_order": {"agree": 3, "disagree": 0}}}, "binding_to_the_vacancy_eV": {"count": 3, "mean": {"r²SCAN": 1.25, "PBEsol": 1.24, "RPBE": 1.17}, "r²SCAN's_range": [1.1, 1.4], "r²SCAN's_standard_error": 0.09, "methods'_agreement_beyond_0.05_eV": {"on_each_member's_sign": {"agree": 3, "disagree": 0}, "on_each_pair's_order": {"agree": 2, "disagree": 1}}}, "barrier_eV": {"count": 4, "mean": {"r²SCAN": 0.78, "PBEsol": 0.77, "RPBE": 0.74}, "r²SCAN's_range": [0.43, 1.05], "r²SCAN's_standard_error": 0.13, "methods'_agreement_beyond_0.05_eV": {"on_each_member's_sign": {"agree": 4, "disagree": 0}, "on_each_pair's_order": {"agree": 4, "disagree": 0, "too_close_to_tell": 2}}}, "activation_over_the_host's_own_atom_eV": {"count": 3, "mean": {"r²SCAN": -1.88, "PBEsol": -1.95, "RPBE": -1.6}, "r²SCAN's_range": [-2.62, -1.0], "r²SCAN's_standard_error": 0.47, "methods'_agreement_beyond_0.05_eV": {"on_each_member's_sign": {"agree": 3, "disagree": 0}, "on_each_pair's_order": {"agree": 3, "disagree": 0}}}}}, "hops": [{"hop": 1, "cell": 1, "between_sites_of": "Ti", "doubts": ["Some of these results are doubtful; see the notes after them."], "barrier_eV": {"r²SCAN": 1.05, "PBEsol": 0.95, "RPBE": 1.02}, "end_over_start_eV": {"r²SCAN": 0.74, "PBEsol": 0.85, "RPBE": 0.71}, "substitution_energy_eV": {"r²SCAN": 1.89, "PBEsol": 1.86, "RPBE": 1.66}, "binding_to_the_vacancy_eV": {"r²SCAN": 1.1, "PBEsol": 1.25, "RPBE": 1.02}, "activation_over_the_host's_own_atom_eV": {"r²SCAN": -1.0, "PBEsol": -1.25, "RPBE": -0.82}, "barrier_of_the_host's_own_atom_eV": {"r²SCAN": 0.94, "PBEsol": 0.95, "RPBE": 0.81}, "log10_of_the_hop's_rate_per_s": {"100 °C": {"r²SCAN": -1.3, "PBEsol": 0.1, "RPBE": -0.8, "spread": 1.4}, "400 °C": {"r²SCAN": 5.3, "PBEsol": 6.0, "RPBE": 5.5, "spread": 0.7}}, "in_r²SCAN": {"with_no_vacancy": {"distance_from_the_site_Å": 0.1, "neighbours": {"N": {"count": 6, "shortest_Å": 2.31, "mean_Å": 2.43}, "Ti": {"count": 12, "shortest_Å": 2.8, "mean_Å": 3.37}}, "charge_e": 1.67, "volume_Å³": 17.2, "moment_μB": 0.0}, "at_the_start": {"neighbours": {"N": {"count": 7, "shortest_Å": 2.3, "mean_Å": 2.6}, "Ti": {"count": 11, "shortest_Å": 2.84, "mean_Å": 3.43}}, "charge_e": 1.8, "volume_Å³": 18.5, "moment_μB": 0.0, "atoms_near": "N 1.22 -0.96 -1.69; N -2.35 -0.44 0.10; N 1.43 -1.13 1.61; N -0.79 2.39 -0.44; N -0.26 1.12 2.36; N -0.69 -2.71 0.24; Ti -2.15 1.57 0.97; N 2.95 0.79 -0.15; Ti 2.81 -1.26 -0.09; Ti 0.11 2.92 1.44; Ti 0.06 -2.81 -1.65; Ti 0.25 -0.68 3.20; Ti 2.32 0.60 -2.36; Ti 1.04 -3.02 1.25; Ti -2.54 -2.50 -0.48"}, "at_the_top": {"neighbours": {"N": {"count": 4, "shortest_Å": 2.25, "mean_Å": 2.39}, "Ti": {"count": 14, "shortest_Å": 3.01, "mean_Å": 3.52}}, "charge_e": 1.71, "volume_Å³": 19.8, "moment_μB": 0.0, "atoms_near": "N 1.70 -1.42 -0.34; N -0.42 2.13 0.89; N -1.87 -0.80 1.36; N -1.80 0.14 -1.74; Ti 2.81 0.24 -1.05; Ti -1.62 1.10 2.34; Ti -3.13 -0.17 -0.23; Ti -0.87 -1.72 -2.63; Ti 0.43 -3.22 -0.31; Ti -1.99 2.35 -1.10; N -0.19 2.50 -2.11; Ti 0.70 3.25 -0.24; N 2.38 2.21 -0.86; N -2.89 1.64 0.61; N -0.34 -3.19 1.54; N 3.38 0.47 1.08; Ti -2.15 -2.77 0.80"}, "moving_most_across_the_top": "the guest", "at_the_end": {"neighbours": {"N": {"count": 7, "shortest_Å": 2.31, "mean_Å": 2.71}, "Ti": {"count": 13, "shortest_Å": 3.0, "mean_Å": 3.43}}, "charge_e": 1.63, "volume_Å³": 19.1, "moment_μB": 0.0}, "jump_Å": 1.95, "neighbours_left_behind": 8, "other_atoms_that_moved_over_1_Å": [], "band": [[0.0, 0.0], [0.2, 0.15], [0.8, 0.83], [1.4, 1.06], [1.7, 0.99], [1.9, 0.83], [1.9, 0.7]], "moved_with_spin": false, "rise_in_the_cell's_pressure_from_start_to_top_GPa": -0.61, "estimated_change_at_a_relaxed_volume_eV": {"barrier": 0.04}}, "notes_on_the_results": {"doubts": ["At the start, a host atom lies over 1 Å from its place in the hop of the host's own atom."]}}, {"hop": 2, "cell": 1, "between_sites_of": "Ti", "barrier_eV": {"r²SCAN": 0.43, "PBEsol": 0.32, "RPBE": 0.45}, "end_over_start_eV": {"r²SCAN": 0.11, "PBEsol": -0.07, "RPBE": 0.08}, "substitution_energy_eV": {"r²SCAN": 1.99, "PBEsol": 2.08, "RPBE": 1.71}, "binding_to_the_vacancy_eV": {"r²SCAN": 1.4, "PBEsol": 1.32, "RPBE": 1.32}, "activation_over_the_host's_own_atom_eV": {"r²SCAN": -2.02, "PBEsol": -2.15, "RPBE": -1.67}, "barrier_of_the_host's_own_atom_eV": {"r²SCAN": 1.05, "PBEsol": 1.15, "RPBE": 0.8}, "vacancy's_formation_energy_with_no_guest_eV": {"r²SCAN": 2.95, "PBEsol": 3.41, "RPBE": 2.58}, "log10_of_the_hop's_rate_per_s": {"100 °C": {"r²SCAN": 7.0, "PBEsol": 8.6, "RPBE": 6.8, "spread": 1.8}, "400 °C": {"r²SCAN": 9.9, "PBEsol": 10.8, "RPBE": 9.7, "spread": 1.1}}, "in_r²SCAN": {"with_no_vacancy": {"distance_from_the_site_Å": 0.2, "neighbours": {"N": {"count": 6, "shortest_Å": 2.29, "mean_Å": 2.56}, "Ti": {"count": 13, "shortest_Å": 2.95, "mean_Å": 3.33}}, "charge_e": 1.49, "volume_Å³": 18.3, "moment_μB": 0.0}, "at_the_start": {"neighbours": {"N": {"count": 6, "shortest_Å": 2.27, "mean_Å": 2.54}, "Ti": {"count": 13, "shortest_Å": 3.11, "mean_Å": 3.48}}, "charge_e": 1.7, "volume_Å³": 19.3, "moment_μB": 0.0, "atoms_near": "N 1.78 1.18 -0.75; N 0.06 -1.75 -1.61; N -1.63 1.41 1.19; N -1.97 -1.67 0.73; N 0.90 -2.00 1.56; N -0.85 1.00 -2.46; Ti -0.52 1.09 2.86; Ti 0.69 -0.23 -3.04; Ti -2.86 0.00 1.34; Ti -0.20 -3.19 0.02; Ti -1.02 -1.93 2.43; Ti 2.77 1.56 1.21; Ti 2.81 -1.98 0.84; Ti 3.34 0.15 -1.19; Ti -2.76 0.80 -2.16"}, "at_the_top": {"neighbours": {"N": {"count": 5, "shortest_Å": 2.19, "mean_Å": 2.6}, "Ti": {"count": 13, "shortest_Å": 2.96, "mean_Å": 3.61}}, "charge_e": 1.73, "volume_Å³": 20.8, "moment_μB": 0.0, "cell's_moment_μB": 0.4, "atoms_near": "N 2.18 0.05 0.16; N -1.21 0.39 1.90; N -0.67 0.05 -2.44; N 0.50 -2.58 -1.01; Ti -2.44 -0.32 -1.66; Ti 1.10 -1.32 -2.53; N 1.06 2.56 -1.56; Ti -2.39 -1.10 1.99; N -1.43 -2.67 1.33; N -0.92 3.09 0.77; Ti 2.65 2.02 -0.21; Ti 0.00 0.10 3.47; Ti 0.48 1.53 -3.09"}, "moving_most_across_the_top": "the guest", "at_the_end": {"neighbours": {"N": {"count": 5, "shortest_Å": 2.3, "mean_Å": 2.47}, "Ti": {"count": 12, "shortest_Å": 3.02, "mean_Å": 3.46}}, "charge_e": 1.64, "volume_Å³": 20.5, "moment_μB": 0.0}, "jump_Å": 1.94, "neighbours_left_behind": 9, "other_atoms_that_moved_over_1_Å": [], "band": [[0.0, 0.0], [0.2, 0.07], [0.4, 0.19], [0.7, 0.33], [1.0, 0.44], [1.3, 0.51], [1.7, 0.32], [1.9, 0.2]], "moved_with_spin": false, "rise_in_the_cell's_pressure_from_start_to_top_GPa": -0.16, "estimated_change_at_a_relaxed_volume_eV": {"barrier": 0.02}}}, {"hop": 3, "cell": 2, "between_sites_of": "Ti", "doubts": ["Some of these results are doubtful; see the notes after them."], "barrier_eV": {"r²SCAN": 0.82, "RPBE": 0.78}, "end_over_start_eV": {"r²SCAN": 0.3, "PBEsol": 0.38, "RPBE": 0.26}, "substitution_energy_eV": {"r²SCAN": 2.57, "PBEsol": 2.57, "RPBE": 2.35}, "binding_to_the_vacancy_eV": {"r²SCAN": 1.24, "PBEsol": 1.16, "RPBE": 1.17}, "activation_over_the_host's_own_atom_eV": {"r²SCAN": -2.62, "PBEsol": -2.44, "RPBE": -2.31}, "barrier_of_the_host's_own_atom_eV": {"r²SCAN": 2.2, "PBEsol": 2.25, "RPBE": 1.92}, "vacancy's_formation_energy_with_no_guest_eV": {"r²SCAN": 2.98, "PBEsol": 3.53, "RPBE": 2.64}, "log10_of_the_hop's_rate_per_s": {"100 °C": {"r²SCAN": 1.9, "PBEsol": -0.2, "RPBE": 2.3, "spread": 2.5}, "400 °C": {"r²SCAN": 7.0, "PBEsol": 5.9, "RPBE": 7.3, "spread": 1.4}}, "host_settled_by_eV": {"r²SCAN": 0.24}, "in_r²SCAN": {"with_no_vacancy": {"distance_from_the_site_Å": 0.4, "neighbours": {"N": {"count": 6, "shortest_Å": 2.31, "mean_Å": 2.45}, "Ti": {"count": 15, "shortest_Å": 2.89, "mean_Å": 3.46}}, "charge_e": 1.7, "volume_Å³": 17.7, "moment_μB": 0.0}, "at_the_start": {"neighbours": {"N": {"count": 6, "shortest_Å": 2.33, "mean_Å": 2.52}, "Ti": {"count": 14, "shortest_Å": 3.2, "mean_Å": 3.51}}, "volume_Å³": 18.8, "moment_μB": 0.0}, "at_the_top": {"neighbours": {"N": {"count": 7, "shortest_Å": 2.23, "mean_Å": 2.69}, "Ti": {"count": 13, "shortest_Å": 3.07, "mean_Å": 3.53}}, "charge_e": 1.84, "volume_Å³": 19.0, "moment_μB": 0.0}, "moving_most_across_the_top": "the guest", "at_the_end": {"neighbours": {"N": {"count": 6, "shortest_Å": 2.3, "mean_Å": 2.44}, "Ti": {"count": 13, "shortest_Å": 3.08, "mean_Å": 3.42}}, "volume_Å³": 18.0, "moment_μB": 0.0}, "jump_Å": 2.1, "neighbours_left_behind": 10, "other_atoms_that_moved_over_1_Å": [], "band": [[0.0, 0.0], [0.1, 0.03], [0.1, 0.16], [0.2, 0.17], [0.4, 0.26], [1.2], [1.9, 0.56], [2.1, 0.43]], "moved_with_spin": false, "rise_in_the_cell's_pressure_from_start_to_top_GPa": 0.59, "estimated_change_at_a_relaxed_volume_eV": {"barrier": -0.06}}, "notes_on_the_results": {"doubts": ["At the start, a host atom lies over 1 Å from its place in the hop of the host's own atom."]}}, {"hop": 4, "cell": 2, "between_sites_of": "Ti", "left_the_site": "With no vacancy beside it, the guest slid 1.8 Å off the site.", "no_binding": "The host seems to have settled around this guest, and that gain would count as the guest's.", "no_substitution_energy": "The host seems to have settled around this guest, and that gain would count as the guest's.", "barrier_eV": {"r²SCAN": 0.83, "PBEsol": 0.83, "RPBE": 0.69}, "end_over_start_eV": {"r²SCAN": -0.33, "PBEsol": -0.38, "RPBE": -0.39}, "barrier_of_the_host's_own_atom_eV": {"r²SCAN": 1.16, "PBEsol": 1.21, "RPBE": 1.05}, "vacancy's_formation_energy_with_no_guest_eV": {"r²SCAN": 2.35, "PBEsol": 2.69, "RPBE": 1.91}, "log10_of_the_hop's_rate_per_s": {"100 °C": {"r²SCAN": 1.7, "PBEsol": 1.7, "RPBE": 3.5, "spread": 1.8}, "400 °C": {"r²SCAN": 7.0, "PBEsol": 6.9, "RPBE": 8.0, "spread": 1.1}}, "in_r²SCAN": {"with_no_vacancy": {"distance_from_the_site_Å": 1.8, "neighbours": {"N": {"count": 7, "shortest_Å": 2.31, "mean_Å": 2.7}, "Ti": {"count": 13, "shortest_Å": 3.09, "mean_Å": 3.55}}, "charge_e": 1.8, "volume_Å³": 19.4, "moment_μB": 0.0}, "at_the_start": {"neighbours": {"N": {"count": 5, "shortest_Å": 2.31, "mean_Å": 2.47}, "Ti": {"count": 11, "shortest_Å": 2.98, "mean_Å": 3.42}}, "charge_e": 1.68, "volume_Å³": 19.9, "moment_μB": 0.0, "cell's_moment_μB": 1.0, "atoms_near": "N -1.44 -0.89 -1.57; N -1.05 2.13 0.11; N 2.07 0.22 -1.20; N -0.99 -0.03 2.26; N 1.91 0.33 2.04; Ti 2.78 0.98 0.44; Ti -1.31 -1.95 1.95; Ti -1.02 -2.73 -0.96; Ti -1.51 1.81 2.00; Ti 0.47 3.27 0.46; Ti 1.73 -1.32 -2.54; N -0.22 -3.29 0.80; Ti 1.54 1.76 -2.53; Ti 0.64 -0.21 3.48"}, "at_the_top": {"neighbours": {"N": {"count": 5, "shortest_Å": 2.16, "mean_Å": 2.54}, "Ti": {"count": 11, "shortest_Å": 3.05, "mean_Å": 3.43}}, "charge_e": 1.75, "volume_Å³": 20.5, "moment_μB": 0.0, "atoms_near": "N -1.02 -1.65 -0.94; N -0.52 1.81 1.13; N 2.37 -0.30 -0.28; N 0.51 1.04 -2.65; N -0.31 -0.58 2.95; Ti 2.20 1.22 -1.73; Ti -0.82 1.26 2.90; Ti -0.38 -3.31 -0.15; Ti 1.11 2.83 1.41; Ti -2.79 -1.85 -0.15; Ti 2.32 -1.86 -1.60; N -2.23 -0.18 -2.60; Ti 3.24 0.31 1.36; Ti -0.29 2.83 -2.09; N 1.55 3.09 -0.77; Ti -1.08 -1.93 -2.82"}, "moving_most_across_the_top": "the guest", "at_the_end": {"neighbours": {"N": {"count": 6, "shortest_Å": 2.21, "mean_Å": 2.5}, "Ti": {"count": 13, "shortest_Å": 2.87, "mean_Å": 3.44}}, "charge_e": 1.64, "volume_Å³": 18.4, "moment_μB": 0.0}, "jump_Å": 2.33, "neighbours_left_behind": 6, "other_atoms_that_moved_over_1_Å": [], "band": [[0.0, 0.0], [0.3, 0.1], [0.6, 0.39], [1.2], [1.5, 0.52], [1.9, 0.14], [2.2, -0.14], [2.3, -0.12], [2.3, -0.34], [2.3, -0.49]], "moved_with_spin": false, "rise_in_the_cell's_pressure_from_start_to_top_GPa": 0.75, "estimated_change_at_a_relaxed_volume_eV": {"barrier": -0.08}}}], "run_times": ["r²SCAN relaxations and elastic bands in our DFT code, for a hop into a vacancy, 4 runs (119 atoms): 20 to 43 s each on one H200.", "searches for lower electronic states, and single points in r²SCAN, PBEsol and RPBE, in our DFT code, 6 runs (119 to 120 atoms): 33 to 145 s each on one H200.", "a search for paths on the learned potential PET-MAD-S 1.6, 4 runs (119 atoms): 653 to 977 s each on 4 vCPUs (AMD EPYC).", "r²SCAN relaxations and elastic bands in our DFT code, for a hop into a vacancy, 4 runs (119 atoms): 28 to 71 s each on one H100.", "searches for lower electronic states, and single points in r²SCAN, PBEsol and RPBE, in our DFT code, 9 runs (119 to 120 atoms): 31 to 126 s each on one H100.", "r²SCAN relaxations in our DFT code, of a guest on the host's site, 4 runs (120 atoms): 102 to 393 s each on 8 vCPUs (AMD EPYC, Intel Xeon).", "r²SCAN relaxation of an element's crystal in our DFT code, 2 runs (2 to 4 atoms): 12 to 338 s each on 8 vCPUs (AMD EPYC).", "PBEsol relaxation of an element's crystal in our DFT code, 2 runs (2 to 4 atoms): 8 to 19 s each on 8 vCPUs (AMD EPYC).", "RPBE relaxation of an element's crystal in our DFT code, 2 runs (2 to 4 atoms): 8 to 20 s each on 8 vCPUs (AMD EPYC)."]}